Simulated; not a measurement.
{"formula": "PbO2", "space_group": "P4_2/mnm", "property": "relaxed structure and ground state", "method": {"name": "PBE", "program": "VASP 6.6.1", "in_general": "The crystal is relaxed with density functional theory in VASP, a plane-wave PAW code, using PBE, a GGA functional, with spin. DFT starts from a learned potential's guess (PET-MAD or PET-OMat) where that lies near the starting structure, and from the starting structure too where the guess goes far. A few collinear magnetic orders are tried wherever a moment survives, and the relaxation keeps the starting symmetry unless such an order lowers it. All this is at 0 K, for perfectly ordered crystals, without zero-point energy, spin–orbit coupling, a Hubbard U or long-range dispersion forces. VASP gives the energies, forces and stresses, and our own optimiser moves the atoms and the cell, with the stress corrected for the finite cutoff."}, "values": {"volume_Å3_per_atom": 14.87, "density_g_per_cm3": 8.9, "formation_energy_eV_per_atom": -0.78, "band_gap_eV": 0.0, "magnetic_order": "none"}, "structure": {"cell": {"a": 5.089, "c": 3.445}, "sites": [["Pb", "2a", 0, 0, 0], ["O", "4f", 0.308, 0.308, 0]], "relaxed_in": "PBE", "starting_structure": "a measured one from the Crystallography Open Database", "before_relaxation": {"space_group": "P4_2/mnm", "cell": {"a": 4.958, "c": 3.388}, "sites": [["Pb", "2a", 0, 0, 0], ["O", "4f", 0.3072, 0.3072, 0]]}}, "measured": ["Measured at an unlisted temperature: a = 4.958 Å and c = 3.388 Å (Bolzan et al., Acta Crystallographica B, 1997; COD 9014175). The relaxed volume is 7.1% larger. In the measured cell, the relaxed fractional coordinates put every atom within 0.01 Å of its measured place."], "notes_on_the_results": {"notes": ["Relaxed PbO₂: space group P4_2/mnm, 6 atoms in the primitive cell, 14.87 Å³ per atom, 8.90 g/cm³", "Neighbours: Pb has 6 O (4 at 2.21 and 2 at 2.22 Å) [PbO₆ octahedron, angles 77 to 103°]. O has 3 Pb (2 at 2.21 and 1 at 2.22 Å). The shortest Pb–Pb distance is 3.44 Å.", "Formation energy: −0.780 eV per atom, from fcc Pb (space group Fm-3m) and O₂ molecules.", "Magnetism: no moments survive from a start with parallel spins.", "Band gap (PBE): none, or under 0.05 eV, as the valence and conduction bands touch or nearly do. The density of states at the Fermi level, averaged over about 0.1 eV, is 0.10 per eV per atom."]}, "run_times": {"this_calculation": ["VASP, PBE single point, 2 runs (6 atoms): 15 s (54 k-points, spin-polarised, light settings) and 16 s (216 k-points) on 16 vCPUs.", "The learned potential PET-OMat, finite-difference Hessian to precondition DFT's relaxation (6 atoms): 8 s on 4 vCPUs (AMD EPYC).", "VASP, PBE relaxation (6 atoms, 175 k-points, 3 steps): 60 s on 16 vCPUs (AMD EPYC).", "VASP, PBE single point with band energies (6 atoms, 216 k-points, bands at 597 k-points): 83 s on 16 vCPUs (AMD EPYC).", "Together these used 47 vCPU-minutes."]}}